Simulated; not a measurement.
{"formula": "CsHf2(PO4)3", "space_group": "R-3c", "property": "electronic permittivity and Born charges", "method": {"name": "HSE06 perturbation theory, with the ions held, on the structure from r²SCAN", "program": "dft", "known_error": "In our tests of HSE06 on 19 crystals without moments, the electronic permittivity was typically 2% from the measured one, and at worst 35% too low."}, "notes": ["The indices and the reflectance, at normal incidence, hold well below the gap and above the vibrations, and the polarisability is by Clausius and Mossotti's relation. A single permittivity is a mean over directions, and the single index and the reflectance follow from the mean electronic permittivity. The principal indices are listed lowest first, and the birefringence is their spread.", "Tensors have x along a and y in the plane of a and b, and a Born tensor is that of the atom at its site's listed position, with a row for each direction of the field. An element's sites are numbered in the structure's order.", "The structure's stability wasn't tested in HSE06.", "The values leave out spin–orbit coupling.", "The remaining notes are on the crystal's structure and ground state.", "The gap in r²SCAN is typically 20 to 30% too narrow, by our tests."], "values": {"electronic_permittivity": 2.79, "refractive_index": 1.67, "principal_refractive_indices": [1.657, 1.657, 1.696], "birefringence": 0.039, "reflectance_below_the_gap": 0.063, "electronic_polarisability_Å3_per_formula_unit": 23.6, "electronic_permittivity_tensor": [[2.75, 0, 0], [0, 2.75, 0], [0, 0, 2.88]], "born_charges_e": [{"site": "Cs", "mean": 1.37, "tensor": [[1.26, -0.01, 0], [0.01, 1.26, 0], [0, 0, 1.61]]}, {"site": "Hf", "mean": 5.46, "tensor": [[5.22, -0.27, 0], [0.27, 5.22, 0], [0, 0, 5.94]]}, {"site": "P", "mean": 4.21, "tensor": [[4.42, 0, 0], [0, 4.01, -0.62], [0, -0.42, 4.21]]}, {"site": "O1", "mean": -2.15, "tensor": [[-1.39, 0.76, 0.46], [0.84, -3.1, -1.09], [0.49, -1.04, -1.97]]}, {"site": "O2", "mean": -2.0, "tensor": [[-1.49, 0.55, 0.67], [0.48, -2.14, -1.03], [0.61, -0.97, -2.39]]}]}, "structure": {"cell": {"a": 8.573, "c": 24.964}, "sites": [["Cs", "6b", 0, 0, 0], ["Hf", "12c", 0, 0, 0.1532], ["P", "18e", 0.2823, 0, 0.25], ["O", "36f", 0.0261, 0.2044, 0.8963], ["O", "36f", 0.0682, 0.2177, 0.203]], "relaxed_in": "r²SCAN", "starting_structure": "a calculated one from the Materials Cloud three-dimensional crystals database, as copied in the data set Massive Atomic Diversity"}, "ground_state": {"method": "r²SCAN", "program": "dft", "energy_above_hull_meV_per_atom": 0, "magnetic_order": "none"}, "run_times": {"this_property": ["HSE06 single point (36 atoms, 9 k-points): 35 s on 16 vCPUs (Intel Xeon).", "HSE06 DFPT permittivity and Born charges with their ground state (36 atoms, 9 k-points, further k-points of its own for the field's response): 1.9 min on 32 vCPUs (Intel Xeon).", "Together these used 72 vCPU-minutes."]}}